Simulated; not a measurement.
{"formula": "ZrIn5", "space_group": "P4/mmm", "property": "orbital make-up of the electronic states", "method": {"name": "r²SCAN, with Löwdin's projections of the states", "program": "our DFT code", "known_error": "In our tests on 61 crystals, our DFT code and VASP agreed within 0.05 eV on a centre and 1 point on a share nine times in ten, but another choice of orbitals often changes a share by 10 to 60% of itself, and typically moves a centre by 0.1 eV, or by 0.3 for an early metal's d and 0.7 for a metal's p."}, "notes": ["Our DFT code projects the states on free atoms' orbitals, made orthogonal by Löwdin's method, and our own script averages over energy, so counts and shares are approximate.", "A shell's centre is the mean energy of the middle 80% of its filled states, over all its element's atoms, and its marks are the means around their 10% and 90% points. Its count includes its share of the bonds, so a formally empty shell has one too.", "Energies are from the Fermi level, and states are counted down to −17 eV. A shell may have gaps between its marks, so its centre is a mean and needn't be a level. Weight in a distant band can pull a mark far out, and the centre too.", "Densities of states are of both spins, and are converged to about 5%, except beside narrow peaks and in dips. Those at the Fermi level are averaged over about 0.1 eV, so beside a steep edge they take in its tail.", "The rest of the states lies in shells that aren't named, such as most elements' outer s, or in no orbital, as between the atoms. Most metals' empty p shells aren't projected on, so their neighbours' counts and shares take in part of that weight.", "These states are calculated without spin–orbit coupling, which would split In 5p."], "structure": {"cell": {"a": 3.182, "c": 14.799}, "sites": [["Zr", "1a", 0, 0, 0], ["In", "1d", 0.5, 0.5, 0.5], ["In", "2g", 0, 0, 0.3163], ["In", "2h", 0.5, 0.5, 0.1465]], "relaxed_in": "r²SCAN", "starting_structure": "a calculated one from the Alexandria database"}, "values": {"filled_shells": {"Zr 4d": {"electrons_per_atom": 3.2, "centre_eV": -1.7, "lower_mark_eV": -4.9, "upper_mark_eV": -0.3}, "In 5s": {"electrons_per_atom": 1.2, "centre_eV": -4.93, "lower_mark_eV": -8.5, "upper_mark_eV": -1.2}, "In 5p": {"electrons_per_atom": 1.8, "centre_eV": -3.45, "lower_mark_eV": -7.7, "upper_mark_eV": -0.7}}, "states_at_the_fermi_level_per_eV_per_atom": 0.5, "mean_states_per_eV_per_atom_in_ranges_from_the_fermi_level": {"−1.5 to 0 eV": 0.53, "−0.3 to 0 eV": 0.49, "0 to 0.3 eV": 0.56, "0 to 1.5 eV": 0.52}, "shares_at_the_fermi_level_percent": {"In 5p": 46, "Zr 4d": 32, "In 5s": 19, "the rest": 3}, "states_at_the_fermi_level_per_eV_per_atom_of_its_element": {"Zr 4d": 0.94, "In 5s": 0.11, "In 5p": 0.27}}, "ground_state": {"method": "r²SCAN", "program": "our DFT code", "energy_above_hull_meV_per_atom": 154, "magnetic_order": "none"}, "notes_on_the_results": {"notes": ["Within 1.5 eV of the Fermi level the density of states, per eV and atom and averaged over about 0.1 eV, is highest (0.82) at +0.35 eV. It stays above half of that from −2.38 to +0.78 eV, which reaches beyond those 1.5 eV. Within 1.5 eV of the Fermi level it is lowest (0.39) at +0.85 eV."]}, "run_times": {"this_property": ["Our DFT code, r²SCAN single point with density of states (6 atoms, 363 k-points, 2,205-point k-mesh for the density of states): 45 s on 4 vCPUs (Intel Xeon)."]}}